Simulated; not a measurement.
{"formula": "Ba2Pt3NbO12", "space_group": "C2", "property": "magnetic ground state among collinear orders", "method": {"name": "r²SCAN", "program": "dft", "known_error": "On oxides and halides that come out as metals without a U in our tests, it told rightly whether a magnet has a net moment or is an antiferromagnet in 25 of 44, and gave moments to 32 of 38 that have no magnetic order. Its competing phases and elements may have used any of our builds. Put on one zero, their energies agreed within 0.13 meV per atom in nine of ten, but about one magnetic run in fifty ended in another state."}, "notes": ["The moments are spins alone, and a site's is that within a sphere whose radius is about 0.4 of its atom's shortest bond.", "A label such as Pt1 counts that element's sites, in the structure's order.", "The values with spin–orbit coupling rest on a further run, with no atom moved and the spins started along c. All the others leave it out.", "Without a U, r²SCAN can turn an insulating oxide or halide with moments into a metal.", "The magnetic orders were compared without spin–orbit coupling, which is strong on Pt, and can change which is lowest.", "r²SCAN can give a metal moments that are too large, or that the real one lacks, and can choose the wrong order."], "caution": "Some of these results are doubtful; see the notes after them.", "structure": {"cell": {"a": 12.188, "b": 7.095, "c": 7.31, "beta": 124.23}, "sites": [["Ba", "4c", 0.1093, 0, 0.356], ["Pt", "2a", 0, 0.58, 0], ["Pt", "4c", 0.2478, 0.8353, 0.9889], ["Nb", "2b", 0, 0.5684, 0.5], ["O", "4c", 0.0804, 0.5953, 0.3255], ["O", "4c", 0.1164, 0.7954, 0.0582], ["O", "4c", 0.1183, 0.7959, 0.6698], ["O", "4c", 0.1203, 0.371, 0.0741], ["O", "4c", 0.1299, 0.3921, 0.6937], ["O", "4c", 0.1699, 0.086, 0.9223]], "relaxed_in": "r²SCAN", "starting_structure": "a calculated one from the Alexandria database"}, "values": {"magnetic_order": "ferromagnetic", "kind_of_order_is_decided_in_this_method": false, "net_moment_μB_per_formula_unit": 3.0, "magnetisation_T": 0.13, "site_moments_μB": {"Pt1": 0.3, "Pt2": 0.32, "O3": 0.04, "O1": 0.04, "O4": 0.32, "O2": 0.14, "O6": 0.23}, "spin_polarisation_at_fermi_level_percent": -99, "whole_band_gap_of_the_insulating_spin_eV": 1.97, "with_spin_orbit": {"sizes_of_spin_moments_μB": {"Pt": 0.27, "O": {"from": 0.02, "to": 0.28}}, "net_spin_moment_μB_per_formula_unit": 2.6}, "without_it_on_the_same_k_points": {"sizes_of_spin_moments_μB": {"Pt": 0.31, "O": {"from": 0.03, "to": 0.32}}, "net_spin_moment_μB_per_formula_unit": 3.0}, "list_of_orders_from_another_structure_or_filling": [{"order": "parallel spins", "energy_meV_per_magnetic_atom": 0}, {"order": "spins opposed in none of the Pt–Pt pairs at 3.50 Å, none at 6.07 Å and all at 6.34 Å", "energy_meV_per_magnetic_atom": 12.5}, {"order": "spins opposed in none of the Pt–Pt pairs at 3.50 Å, all at 6.07 Å and none at 6.34 Å (0.3 μB on only 2/3 of the Pt)", "energy_meV_per_magnetic_atom": 18.0}, {"order": "spins opposed in half of the Pt–Pt pairs at 3.50 Å, 1/3 at 6.07 Å and half at 6.34 Å (0.3 μB on only 2/3 of the Pt)", "energy_meV_per_magnetic_atom": 27}]}, "ground_state": {"method": "r²SCAN", "program": "dft", "energy_above_hull_meV_per_atom": 103}, "notes_on_the_results": {"notes": ["By their coarse meshes of k-points, the list's energies can be several meV off.", "The runs in the list of orders had another structure, spin state or filling of the orbitals than the ground state, so their energies don't measure the coupling of its spins.", "The polarisation is averaged over about 0.1 eV, and is negative since it favours the minority spin.", "The crystal's relaxation began in space group R-3m with 18 atoms in the primitive cell, and didn't keep that symmetry.", "The magnetic order is undecided, since the lowest states are too close to rank with confidence. One of them has a net moment of 1.0 μB per formula unit, and the values are for another.", "This is the lowest state found from nine collinear starts. The list's distances and energies, per Pt, are from rougher runs with fewer k-points, on the structure to which parallel spins first relaxed. With the two compared states relaxed and with the full k-points, the best other state (spins opposed in half of the pairs at 3.50 Å, 1/3 at 6.07 Å and half at 6.34 Å) lies 3.3 meV per Pt higher. The list leaves out further states, from +50 up.", "Parallel spins gain 49 meV per Pt by a distortion that changes the crystal's symmetry, to which an opposed order led, and the comparison allows for that.", "It is a half-metal, with its gap in the majority spin.", "Spin–orbit coupling takes the ground state's density of states at the Fermi level from 0.19 to 0.25 per eV per atom."]}}